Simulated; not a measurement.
{"reaction": "SiCl(NH2)3 → SiCl(NH2)2 + NH2", "what": "Loss of NH2 from triaminochlorosilane as a radical, in the gas", "ligands": {"NH2": "amido"}, "about": "Each species is calculated as one uncharged molecule in vacuum, in its lowest form found, whatever its form in a real solid, liquid or vapour. Molecules are chosen to fill series, and some have never been made.", "series": ["Loss of NH2 from MCl(NH2)3 as a radical, in the gas", "Loss of X from SiClX3 as a radical, in the gas", "Loss of NH2 from Si(NH2)3Z as a radical, in the gas", "Loss of NH2 from Si(NH2)ₙCl₄₋ₙ as a radical, in the gas"], "method": {"program": "The DFT code, in Gaussian basis sets, with all electrons and scalar relativity (X2C).", "structures": "Shapes, conformers and spins were searched with the learned potential OrbMol-v2. The lowest few of each spin were then relaxed in PBE0-D3(BJ), which also gave the harmonic vibrations. That used x2c-TZVPPall on C and H, and the energies' basis on other atoms.", "energies": "Single points on those structures, each with a search for lower electronic states, in x2c-TZVPPall (quadruple zeta from K on) with added diffuse functions, and with no counterpoise correction. Open shells are unrestricted, and so is a singlet where that lowers it. Each species has the spin that is lowest in ωB97M-V, which is the main method. ωB97M(2) is a double hybrid.", "CCSD(T)": "On restricted Hartree–Fock orbitals, in x2c-TZVPPall, plus MP2's change on going to x2c-QZVPPall with added diffuse functions. Hf to Hg instead have cc-pwCVTZ-PP and cc-pwCVQZ-PP, with core potentials. The valence is correlated, with any shells just under it, and the rest is frozen. It isn't extrapolated to a complete basis.", "thermal_terms": "An ideal gas at 1 bar, of rigid rotors with PBE0-D3(BJ)'s unscaled harmonic vibrations. The entropy of modes under about 100 cm⁻¹ is damped by Grimme's formula. Only one conformer counts, so entropies and free energies of floppy molecules are rough. All the methods share these terms, and the spin–orbit shift.", "charges_and_bond_orders": "Intrinsic charges and spin populations come from the DFT code's own form of intrinsic atomic orbitals, and bond orders are Wiberg–Mayer indices in similar orbitals.", "spin_orbit_coupling": "Only degenerate radicals' first-order lowering is counted, from their PBE0 orbitals, or for a free atom from the DFT code's built-in PBE atom."}, "check_against_measurements": "This reaction counts as unchecked, as the check had too few cases like it. On 36 measured main-group bond enthalpies (nearly all to H, halogens or alkyls, and none of them to Ga or In), ωB97M-V is off by a mean of 10 kJ/mol (3.1%), and passes the marks that were set beforehand.", "check_of_the_search": "Of 139 random reactions that were searched again, with 2.5 times the effort and other random starts, 0 of 263 species and 2 of 32 saddles came out over 4 kJ/mol lower. The largest fall in a barrier was 41 kJ/mol (13%). The reaction enthalpies moved by a mean of 0.1 kJ/mol (0.04%). That leaves out 1 whose repeat hadn't ended.", "products_less_reactants": {"enthalpy_at_298_K_kJ_per_mol": {"ωB97M-V": 474.7, "PBE0-D3(BJ)": 447.3, "r²SCAN-D4": 436.4, "ωB97M(2)": 474.1, "CCSD(T)": 466.8}, "agreement": "The 5 values agree on its sign. They span 38 kJ/mol, or 8% of ωB97M-V's.", "its_parts_kJ_per_mol": {"ωB97M-V electronic energy": 491.3, "spin–orbit shift": 0.0, "PBE0-D3(BJ) zero-point energy": -21.8, "heating to 298 K": 5.3}, "PBE0-D3(BJ)_entropy_at_298_K_J_per_mol_K": 175, "ωB97M-V_Gibbs_energy_at_1_bar_kJ_per_mol": {"298 K": 423, "500 K": 387, "700 K": 353}, "D3(BJ)_dispersion's_part_of_PBE0's_value_kJ_per_mol": 6.2}, "the_broken_bond_in_PBE0-D3(BJ)": {"ligand": "NH2", "distances_Å": {"Si–N": 1.705}, "bond_order": 0.86, "relaxed_force_constant_N_per_m": 409, "ligand's_intrinsic_charge_e": -0.37, "ligand's_Bader_charge_e": -0.78, "electronic_energy_to_part_the_unrelaxed_fragments_kJ_per_mol": 469, "their_relaxation_afterwards_kJ_per_mol": {"the rest": -1, "the ligand": -6}}, "ceilings_on_the_rate": {"method": "A rough ceiling, as no path was searched: the equilibrium constant, times the rate at which the two products would rejoin if every collision of hard spheres 5 Å across did so, and at most kT/h. A barrier to rejoining, a change of spin or the need to line up makes the real rate lower, perhaps by powers of ten. It's the forward rate alone, in the high-pressure limit, so a small molecule at a reactor's pressure can be far slower, and a surface far faster. The rates aren't checked against measurements, and an error of 10 kJ/mol changes one 8-fold at 300 °C. The methods share their entropies, whose error can be tenfold too, and isn't in the spread.", "200 °C": {"log10_of_the_rate_per_s": {"ωB97M-V": -33.3, "PBE0-D3(BJ)": -30.2, "r²SCAN-D4": -29.0, "ωB97M(2)": -33.2, "CCSD(T)": -32.4}, "spread_across_methods_in_powers_of_ten": 4.2, "in_ωB97M-V": {"set_by": "the products' parting", "ΔH_kJ_per_mol": 474, "log10_of_the_prefactor_of_exp(−ΔH/RT)_per_s": 19.1}}, "300 °C": {"log10_of_the_rate_per_s": {"ωB97M-V": -24.2, "PBE0-D3(BJ)": -21.7, "r²SCAN-D4": -20.7, "ωB97M(2)": -24.1, "CCSD(T)": -23.4}, "spread_across_methods_in_powers_of_ten": 3.5, "in_ωB97M-V": {"set_by": "the products' parting", "ΔH_kJ_per_mol": 473, "log10_of_the_prefactor_of_exp(−ΔH/RT)_per_s": 19.0}}, "400 °C": {"log10_of_the_rate_per_s": {"ωB97M-V": -17.8, "PBE0-D3(BJ)": -15.7, "r²SCAN-D4": -14.8, "ωB97M(2)": -17.7, "CCSD(T)": -17.2}, "spread_across_methods_in_powers_of_ten": 3.0, "in_ωB97M-V": {"set_by": "the products' parting", "ΔH_kJ_per_mol": 472, "log10_of_the_prefactor_of_exp(−ΔH/RT)_per_s": 18.9}}}, "species": [{"species": "SiCl(NH2)3", "name": "triaminochlorosilane", "formula": "H6ClN3Si", "spin": "singlet", "starts_relaxed": {"by the learned potential": 32, "by DFT, until clearly higher": 1}, "in_PBE0-D3(BJ)": {"bonds_to_the_centre": [{"ligand": "Cl", "count": 1, "distances_Å": {"Si–Cl": 2.075}, "bond_order": 0.81, "relaxed_force_constant_N_per_m": 248, "ligand's_intrinsic_charge_e": -0.38}, {"ligand": "NH2", "count": 3, "distances_Å": {"Si–N": 1.697}, "bond_order": 0.89, "relaxed_force_constant_N_per_m": 443, "ligand's_intrinsic_charge_e": -0.35}], "angles_degrees": {"Cl–Si–N": [103, 118], "N–Si–N": [105, 124]}, "centre's_charge_e": {"intrinsic": 1.47, "Bader": 3.13}, "dipole_moment_D": 2.43, "highest_filled_level_eV": -7.21, "orbital_gap_eV": 6.79, "zero_point_energy_kJ_per_mol": 214.4, "entropy_at_298_K_J_per_mol_K": 355, "strongest_harmonic_infrared_bands_[cm⁻¹,km/mol]": [[331, 192], [505, 175], [938, 196], [949, 195], [1570, 224]], "atoms_Å": "Si 0.000 0.000 0.000; Cl -1.522 1.402 0.159; N 0.481 -0.830 1.399; H -0.108 -1.548 1.787; H 1.021 -0.359 2.105; N -0.686 -1.188 -1.012; H -1.356 -0.934 -1.717; H -0.164 -2.010 -1.265; N 1.345 0.952 -0.440; H 1.225 1.783 -0.991; H 2.247 0.529 -0.583"}}, {"species": "SiCl(NH2)2", "name": "diamidochlorosilicon", "formula": "H4ClN2Si", "spin": "doublet", "⟨S²⟩_in_ωB97M-V": 0.752, "starts_relaxed": {"by the learned potential": 32, "by DFT, until clearly higher": 3}, "in_PBE0-D3(BJ)": {"bonds_to_the_centre": [{"ligand": "Cl", "count": 1, "distances_Å": {"Si–Cl": 2.087}, "bond_order": 0.87, "relaxed_force_constant_N_per_m": 228, "ligand's_intrinsic_charge_e": -0.36}, {"ligand": "NH2", "count": 2, "distances_Å": {"Si–N": 1.711}, "bond_order": 0.97, "relaxed_force_constant_N_per_m": 398, "ligand's_intrinsic_charge_e": -0.32}], "angles_degrees": {"Cl–Si–N": [104, 117], "N–Si–N": [106]}, "centre's_charge_e": {"intrinsic": 1.03, "Bader": 2.3}, "centre's_intrinsic_spin_population": 0.73, "dipole_moment_D": 2.24, "highest_filled_level_eV": -5.7, "orbital_gap_eV": 3.68, "zero_point_energy_kJ_per_mol": 142.1, "entropy_at_298_K_J_per_mol_K": 336, "strongest_harmonic_infrared_bands_[cm⁻¹,km/mol]": [[382, 146], [443, 165], [491, 141], [868, 94], [910, 131]], "atoms_Å": "Si 0.000 0.000 0.000; Cl -0.195 -0.877 -1.884; N -1.584 -0.042 0.646; H -1.746 0.331 1.568; H -2.180 -0.830 0.452; N 0.481 1.633 0.042; H -0.156 2.364 -0.238; H 1.442 1.891 -0.102"}}, {"species": "NH2", "name": "aminyl radical", "formula": "H2N", "smiles": "[NH2]", "spin": "doublet", "⟨S²⟩_in_ωB97M-V": 0.753}], "run_times": ["search over shapes, conformers and spins, with the learned potential OrbMol-v2, 3 runs (3 to 11 atoms): 13 to 53 s each on 4 vCPUs (AMD EPYC).", "PBE0-D3(BJ) relaxations and vibrations, in the DFT code, 3 runs (3 to 11 atoms): 11 to 207 s each on 4 vCPUs (AMD EPYC).", "single points in four functionals, with PBE0's charges and bond orders, in the DFT code, 3 runs (3 to 11 atoms): 13 to 75 s each on 4 vCPUs (AMD EPYC).", "CCSD(T) in a triple-zeta basis, and MP2 in a quadruple-zeta one, in the DFT code (11 atoms): 29 s on 16 vCPUs (AMD EPYC).", "CCSD(T) in a triple-zeta basis, and MP2 in a quadruple-zeta one, in the DFT code (8 atoms): 45 s on 8 vCPUs (AMD EPYC).", "CCSD(T) in a triple-zeta basis, and MP2 in a quadruple-zeta one, in the DFT code (3 atoms): 6 s on 4 vCPUs (AMD EPYC).", "PBE0-D3(BJ) single points of the two unrelaxed fragments, in the DFT code (8 atoms): 8 s on 4 vCPUs (AMD EPYC)."]}